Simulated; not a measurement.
{"formula": "NbV3O10", "space_group": "P-4m2", "property": "orbital make-up of the electronic states", "method": {"name": "r²SCAN+rVV10, with Löwdin's projections of the states", "program": "our DFT code", "known_error": "In our tests on 61 crystals, our DFT code and VASP agreed within 0.05 eV on a centre and 1 point on a share nine times in ten, but another choice of orbitals often changes a share by 10 to 60% of itself, and typically moves a centre by 0.1 eV, or by 0.3 for an early metal's d and 0.7 for a metal's p."}, "notes": ["Our DFT code projects the states on free atoms' orbitals, made orthogonal by Löwdin's method, and our own script averages over energy, so counts and shares are approximate.", "A shell's centre is the mean energy of the middle 80% of its filled states, over all its element's atoms, and its marks are the means around their 10% and 90% points. Its count includes its share of the bonds, so a formally empty shell has one too.", "What a shell has below the lowest energy that is counted, as in the 2s bands of N, O and F, is left out, so its count can be short.", "Energies are from the valence-band top, and states are counted down to −12 eV. A shell may have gaps between its marks, so its centre is a mean and needn't be a level. Weight in a distant band can pull a mark far out, and the centre too.", "The shares of the highest filled and the lowest empty state are means over any states that are degenerate with them. Those within 0.3 eV can differ, since a flatter band nearby can outweigh that state.", "The rest of the states lies in shells that aren't named, such as most elements' outer s, or in no orbital, as between the atoms. Most metals' empty p shells aren't projected on, so their neighbours' counts and shares take in part of that weight.", "The remaining notes are on the crystal's structure and ground state.", "The gap in r²SCAN+rVV10 is typically 20 to 30% too narrow, by our tests."], "values": {"filled_shells": {"Nb 4d": {"electrons_per_atom": 2.6, "centre_eV": -3.95, "lower_mark_eV": -5.1, "upper_mark_eV": -2.2}, "V 3d": {"electrons_per_atom": 2.9, "centre_eV": -3.85, "lower_mark_eV": -4.9, "upper_mark_eV": -2.1}, "O 2p": {"electrons_per_atom": 4.7, "centre_eV": -2.78, "lower_mark_eV": -4.7, "upper_mark_eV": -0.8}}, "shares_within_0.3_eV_of_the_valence_band_top_percent": {"O 2p": 98, "V 3d": 1, "the rest": 1}, "shares_within_0.3_eV_of_the_conduction_band_bottom_percent": {"V 3d": 82, "Nb 4d": 10, "O 2p": 7, "the rest": 1}, "shares_of_the_highest_filled_state_percent": {"O 2p": 99, "the rest": 1}, "shares_of_the_lowest_empty_state_percent": {"V 3d": 86, "Nb 4d": 12, "O 2p": 2}}, "structure": {"cell": {"a": 6.606, "c": 4.111}, "sites": [["Nb", "1a", 0, 0, 0], ["V", "1b", 0.5, 0.5, 0], ["V", "2g", 0, 0.5, 0.1527], ["O", "2g", 0, 0.5, 0.7663], ["O", "4j", 0.2278, 0, 0.7417], ["O", "4k", 0.2836, 0.5, 0.2299]], "relaxed_in": "r²SCAN+rVV10", "starting_structure": "a calculated one from the Materials Project"}, "ground_state": {"method": "r²SCAN+rVV10", "program": "our DFT code", "energy_above_hull_meV_per_atom": 94, "magnetic_order": "none"}, "run_times": {"this_property": ["Our DFT code, r²SCAN+rVV10 single point with density of states (14 atoms, 96 k-points, 1,134-point k-mesh for the density of states): 18 s on 16 vCPUs (AMD EPYC)."]}}